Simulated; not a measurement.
{"property": "hyperfine couplings of a paramagnetic defect, as ESR and ENDOR would see them", "host": "α-Al₂O₃", "formula": "Al2O3", "defect": "Pd on a site of Al", "symbol": "Pd_Al", "charge": -1, "spin_S": "1", "method": "Every coupling is calculated by DFT, and not measured, in the plane-wave PAW program VASP 6.6.1 (a patched build), with the tensors as in Szász, Hornos, Marsman and Gali (Phys. Rev. B 88, 075202). Each is under its method's name: the screened hybrid HSE06; DD-PBE0, an unscreened hybrid with a share of 1/ε∞ = 0.322 of exact exchange (with ε∞ from r²SCAN in our DFT code); the meta-GGA r²SCAN; or the GGA PBEsol. With less exact exchange a trapped carrier tends to spread further. The cell has 190 sites, on r²SCAN's lattice from our DFT code, with the Γ point alone, a cutoff of 400 eV and the PAW files Al_GW, O and Pd_sv_GW. The starting structure and the spin came from an earlier search over sites, shapes and spins, in r²SCAN and HSE06 in our DFT code. HSE06 relaxed it at that spin, aiming at forces under 0.05 eV/Å. Each method was then made self-consistent at that one structure and spin, from HSE06's orbitals. The contact term includes VASP's perturbative term for the core's polarisation at O and Pd, which VASP finds with a GGA's potential in every method. It leaves out the frozen core's polarisation at Al. No quadrupole coupling is given for Pd, as the field gradient there depends too much on the PAW file or on spin–orbit coupling. No zero-field splitting is given, since this method can't give one for spins on heavier atoms or on separate anions. The calculation is scalar-relativistic, with no spin–orbit coupling, and so has no g shift and no orbital term. It has no vibrations either. Nuclear spins, moments and abundances are from EasySpin's table, after Stone (IAEA INDC(NDS)-0658 and 0650).", "lab_check": "For transition-metal guests' own nuclei, the method missed its check against 28 measured couplings: HSE06's median error in a coupling's size was 39%, with 8 within 30%. DD-PBE0's was 39%, r²SCAN's 51% and PBEsol's 48%. Even the 16 d³ and d⁵ ions of V to Fe, which have little orbital moment, were all too small in size in HSE06, by 30 to 57%. The 5 d⁷ and d⁸ ions of Co, Ni and Cu, whose orbital term is left out, were all too large, by 15 to 216%. For nuclei other than transition-metal guests' own, the method passed its check against 73 measured couplings of 45 centres: HSE06's median error in a coupling's size was 7%, with 65 within 30%. DD-PBE0's was 7%, r²SCAN's 10% and PBEsol's 19%. HSE06's median error in 16 measured quadrupole couplings' sizes was 8%, and 58 of 71 centres had the point group of their source's model. Signs weren't checked, and many of the measured values were read from abstracts or from others' tables. Another 8 measured centres have no finished calculation.", "known_error": "In tests in HSE06 on a few centres, the largest coupling of the atom with the most spin changed by up to 7% in a cell twice as large (5 centres, in SiC, AlN, Si₃N₄ and HfO₂), by up to 3% with a higher cutoff and finer grids (9 centres), and by under 1% when relaxed further (10). In the first two of those tests, weaker couplings changed by up to 11% and 6%. All of those were at the Γ point. For five more centres in smaller cells of InGaZnO₄, In₂O₃ and ZnO, three of them at a mean-value point, the higher cutoff and finer grids changed none by over 4%. In narrower gaps the spin reaches further, and the errors are larger: for Se⁺ in Si, in PBEsol, 512 sites on a mesh changed the nearest Si's coupling by about 20%, and a weaker one by over a factor of two. Each PAW file was tested on a few small radicals or free ions, against all-electron X2C in PySCF in the same functional, with the coupling's operator by our own code. Each isotope below has VASP's error in a for the worst test with s-like spin, and for the worst with pure p or d spin, whose a comes from polarisation alone, where there was such a test. Those errors are percentages of the all-electron HSE06 value, and a positive one lies on the side away from zero. With p or d spin, much of r²SCAN's and PBEsol's difference from HSE06 in a is this error in the core's treatment, so b and the atoms' spins compare the functionals more fairly. The field gradients weren't tested in that way. Quadrupole couplings of B, Zn, Ga, Ge and In may be somewhat off. Searching 47 defects again, with three times the random moves, found a state that was over 0.1 eV lower at 5 of their 154 stable charges (3%), all in oxides.", "definitions": "Couplings are for H = S·A·I, with the state's whole spin S, and include the sign of the isotope's magnetic moment. The isotropic part a is the contact term. The axial part b is half of the dipolar principal value of largest size, so an axial tensor has a + 2b along its axis and a − b across it. At g = 2, 28.0 MHz splits a line by 1 mT. Vzz is the electric field gradient's principal value of largest size, and η is |Vxx − Vyy|/|Vzz|. In the methods other than HSE06, b and Vzz are from the principal values whose axes lie nearest to HSE06's. An atom's spin is the net spin, in electrons, of all the space that is nearer to it than to any other atom, so a vacancy's is shared among its neighbours. The parts by angular momentum are those within its PAW sphere, which misses much of a diffuse orbital and can take in some of a neighbour's. Places are in Å from the defect's middle. They and the axes are in the Cartesian frame of the primitive cell below. A small v is a vacancy.", "notes": ["Spin lies in the d shell of Pd. Except in high-spin d⁵ and octahedral d³, the missing orbital term can change its couplings by up to a factor of three, or even their sign.", "The quadrupole coupling of Al may be somewhat too small, through its PAW file."], "structure_in_HSE06": {"in_words": "One Pd lies on a 6-fold site of Al, with 6 O at 2.07 to 2.18 Å and 1 Al at 2.68 Å.", "atoms_as_element_x_y_z_spin": ["Pd 0.00 0.00 0.00 1.39", "O 1.89 0.13 -0.85 0.09", "O -1.06 1.57 -0.85 0.09", "O -0.83 -1.70 -0.85 0.09", "O 0.74 -1.38 1.51 0.10", "O -1.56 0.05 1.51 0.10", "O 0.82 1.33 1.51 0.10"]}, "spin_on_all_atoms_by_element": {"HSE06": {"Al": 0.0, "O": 0.61, "Pd": 1.39}, "DD-PBE0": {"Al": 0.0, "O": 0.58, "Pd": 1.43}, "r²SCAN": {"Al": 0.0, "O": 0.66, "Pd": 1.34}, "PBEsol": {"Al": 0.01, "O": 0.73, "Pd": 1.26}}, "isotopes": {"¹⁰⁵Pd": {"I": "5/2", "γ/2π_MHz/T": -1.959, "Q_barn": 0.66, "natural_abundance_percent": 22.33, "tests_on_radicals": {"with pure d spin": {"all_electron_a_in_HSE06_MHz": 134, "VASP's_error_percent": {"HSE06": 2, "r²SCAN": 11, "PBEsol": 0}}}}, "¹⁷O": {"I": "5/2", "γ/2π_MHz/T": -5.774, "Q_barn": -0.0256, "natural_abundance_percent": 0.038, "tests_on_radicals": {"with s-like spin": {"all_electron_a_in_HSE06_MHz": -275, "VASP's_error_percent": {"HSE06": 3, "r²SCAN": 15, "PBEsol": 6}}, "with pure p spin": {"all_electron_a_in_HSE06_MHz": -58.8, "VASP's_error_percent": {"HSE06": 5, "r²SCAN": 69, "PBEsol": 19}}, "VASP's_error_in_b_in_HSE06_percent": 2}}, "²⁷Al": {"I": "5/2", "γ/2π_MHz/T": 11.103, "Q_barn": 0.1466, "natural_abundance_percent": 100.0, "tests_on_radicals": {"with s-like spin": {"all_electron_a_in_HSE06_MHz": 640, "VASP's_error_percent": {"HSE06": -1, "r²SCAN": -5, "PBEsol": 0}}, "with pure p spin": {"all_electron_a_in_HSE06_MHz": -118, "VASP's_error_percent": {"HSE06": 4, "r²SCAN": 11, "PBEsol": -4}}, "VASP's_error_in_b_in_HSE06_percent": 0}}}, "about_the_shells": "No symmetry was imposed on the runs. The approximate point group has those of the crystal's operations that keep the nearby atoms within 0.07 Å (0.2 Å in a flexible network, if its bonds match), and the main spins and their couplings within 15%, in HSE06 or on a mesh if one was run. Spins and tensors are averaged over it, since the supercell and its k-point often have less symmetry than the defect. Where they split like nuclei by more than that, the group found is too low. A shell is the nuclei of one element that lie about as far from the defect's middle and whose principal values match within about 5% of the largest, by symmetry or by chance. Its values are their mean, and its place, neighbours and axis are those of one of them. Only the defect's own atoms, those with the most spin and the most strongly coupled are given, and none that lies nearly as close to the defect's image in the next cell. The values are for one frozen structure, whose spin can be gathered on fewer atoms than ESR finds. A real centre that hops or tunnels between like distortions shows their average, and one on another of the host's sites may differ.", "approximate_point_group": "C3", "shells": [{"nucleus": "¹⁰⁵Pd", "count": 1, "role": "the defect's own and the one with the most spin in HSE06", "place_Å": "0.00 0.00 0.00", "neighbours": "6 O at 2.07 to 2.18 Å", "spin_on_each_atom": {"HSE06": 1.39, "DD-PBE0": 1.425, "r²SCAN": 1.342, "PBEsol": 1.256}, "spin_in_its_sphere_in_HSE06": {"s": -0.002, "p": -0.003, "d": 1.389}, "isotropic_a_MHz": {"HSE06": 101, "DD-PBE0": 113, "r²SCAN": 112, "PBEsol": 57.8}, "core's_part_of_a_in_HSE06_MHz": 25.8, "axial_b_MHz": {"HSE06": 2.39, "DD-PBE0": 2.43, "r²SCAN": 2.11, "PBEsol": 2.19}, "principal_values_in_HSE06_MHz": [106, 98.9, 98.9], "axis_of_b_in_HSE06": "0.00 0.00 1.00"}, {"nucleus": "¹⁷O", "count": 6, "place_Å": "0.74 -1.38 1.51", "from_the_nearest_atom_with_the_most_spin_Å": 2.18, "neighbours": "3 Al at 1.81 to 1.95 Å and 1 Pd at 2.18 Å", "spin_on_each_atom": {"HSE06": 0.096, "DD-PBE0": 0.092, "r²SCAN": 0.102, "PBEsol": 0.112}, "spin_in_its_sphere_in_HSE06": {"s": 0.008, "p": 0.081}, "isotropic_a_MHz": {"HSE06": -32.0, "DD-PBE0": -32.6, "r²SCAN": -33.9, "PBEsol": -30.1}, "core's_part_of_a_in_HSE06_MHz": 6.68, "axial_b_MHz": {"HSE06": -9.04, "DD-PBE0": -8.77, "r²SCAN": -9.5, "PBEsol": -9.73}, "principal_values_in_HSE06_MHz": [-50.1, -23.0, -23.0], "axis_of_b_in_HSE06": "0.20 -0.60 0.77", "quadrupole_coupling_eQVzz/h_MHz": {"HSE06": 2.2, "DD-PBE0": 2.2, "r²SCAN": 2.07, "PBEsol": 2.09}, "η_in_HSE06": 0.52}, {"nucleus": "²⁷Al", "count": 1, "place_Å": "0.00 0.00 2.68", "from_the_nearest_atom_with_the_most_spin_Å": 2.68, "neighbours": "6 O at 1.89 to 1.95 Å", "spin_on_each_atom": {"HSE06": -0.003, "DD-PBE0": -0.004, "r²SCAN": -0.003, "PBEsol": -0.003}, "spin_in_its_sphere_in_HSE06": {"s": -0.001, "p": -0.001, "d": -0.001}, "isotropic_a_MHz": {"HSE06": -3.1, "DD-PBE0": -3.1, "r²SCAN": -3.29, "PBEsol": -3.52}, "axial_b_MHz": {"HSE06": 0.71, "DD-PBE0": 0.73, "r²SCAN": 0.71, "PBEsol": 0.66}, "principal_values_in_HSE06_MHz": [-3.81, -3.81, -1.67], "axis_of_b_in_HSE06": "0.00 0.00 1.00", "quadrupole_coupling_eQVzz/h_MHz": {"HSE06": 2.1, "DD-PBE0": 2.12, "r²SCAN": 1.97, "PBEsol": 2.0}, "η_in_HSE06": 0.0}, {"nucleus": "²⁷Al", "count": 3, "place_Å": "-0.01 -2.75 0.54", "from_the_nearest_atom_with_the_most_spin_Å": 2.8, "neighbours": "6 O at 1.84 to 2.01 Å", "spin_on_each_atom": {"HSE06": -0.003, "DD-PBE0": -0.003, "r²SCAN": -0.003, "PBEsol": -0.002}, "spin_in_its_sphere_in_HSE06": {"s": -0.001, "p": -0.001, "d": -0.001}, "isotropic_a_MHz": {"HSE06": -2.81, "DD-PBE0": -2.79, "r²SCAN": -3.11, "PBEsol": -3.13}, "axial_b_MHz": {"HSE06": 0.67, "DD-PBE0": 0.69, "r²SCAN": 0.67, "PBEsol": 0.63}, "principal_values_in_HSE06_MHz": [-3.56, -3.4, -1.46], "axis_of_b_in_HSE06": "0.00 0.98 -0.17", "quadrupole_coupling_eQVzz/h_MHz": {"HSE06": -1.69, "DD-PBE0": -1.7, "r²SCAN": -1.61, "PBEsol": -1.65}, "η_in_HSE06": 0.59}, {"nucleus": "¹⁷O", "count": 3, "place_Å": "-3.18 2.67 -0.78", "from_the_nearest_atom_with_the_most_spin_Å": 4.22, "neighbours": "4 Al at 1.82 to 2.01 Å", "spin_on_each_atom": {"HSE06": 0.005, "DD-PBE0": 0.004, "r²SCAN": 0.006, "PBEsol": 0.007}, "spin_in_its_sphere_in_HSE06": {"p": 0.003}, "isotropic_a_MHz": {"HSE06": -2.03, "DD-PBE0": -1.9, "r²SCAN": -2.45, "PBEsol": -2.61}, "core's_part_of_a_in_HSE06_MHz": 0.27, "axial_b_MHz": {"HSE06": -0.47, "DD-PBE0": -0.43, "r²SCAN": -0.55, "PBEsol": -0.62}, "principal_values_in_HSE06_MHz": [-2.97, -1.6, -1.53], "axis_of_b_in_HSE06": "0.89 -0.43 -0.12", "quadrupole_coupling_eQVzz/h_MHz": {"HSE06": 2.18, "DD-PBE0": 2.19, "r²SCAN": 2.06, "PBEsol": 2.03}, "η_in_HSE06": 0.91}, {"nucleus": "²⁷Al", "count": 3, "place_Å": "-2.41 -1.38 -1.64", "from_the_nearest_atom_with_the_most_spin_Å": 3.22, "neighbours": "6 O at 1.79 to 2.01 Å", "spin_on_each_atom": {"HSE06": 0.001, "DD-PBE0": 0.0, "r²SCAN": 0.001, "PBEsol": 0.001}, "isotropic_a_MHz": {"HSE06": -1.6, "DD-PBE0": -1.65, "r²SCAN": -1.77, "PBEsol": -1.39}, "axial_b_MHz": {"HSE06": 0.45, "DD-PBE0": 0.46, "r²SCAN": 0.43, "PBEsol": 0.42}, "principal_values_in_HSE06_MHz": [-2.25, -1.85, -0.69], "axis_of_b_in_HSE06": "0.78 0.35 0.52", "quadrupole_coupling_eQVzz/h_MHz": {"HSE06": -5.0, "DD-PBE0": -5.05, "r²SCAN": -4.83, "PBEsol": -4.84}, "η_in_HSE06": 0.59}, {"nucleus": "¹⁷O", "count": 3, "place_Å": "1.67 -2.66 3.59", "from_the_nearest_atom_with_the_most_spin_Å": 4.77, "neighbours": "4 Al at 1.85 to 1.99 Å", "spin_on_each_atom": {"HSE06": 0.005, "DD-PBE0": 0.004, "r²SCAN": 0.006, "PBEsol": 0.007}, "spin_in_its_sphere_in_HSE06": {"p": 0.003}, "isotropic_a_MHz": {"HSE06": -1.25, "DD-PBE0": -1.18, "r²SCAN": -1.6, "PBEsol": -1.54}, "core's_part_of_a_in_HSE06_MHz": 0.29, "axial_b_MHz": {"HSE06": -0.46, "DD-PBE0": -0.43, "r²SCAN": -0.54, "PBEsol": -0.62}, "principal_values_in_HSE06_MHz": [-2.18, -0.79, -0.78], "axis_of_b_in_HSE06": "0.37 -0.46 0.81", "quadrupole_coupling_eQVzz/h_MHz": {"HSE06": 2.78, "DD-PBE0": 2.8, "r²SCAN": 2.67, "PBEsol": 2.58}, "η_in_HSE06": 0.45}, {"nucleus": "²⁷Al", "count": 3, "place_Å": "-2.40 -1.38 2.25", "from_the_nearest_atom_with_the_most_spin_Å": 3.56, "neighbours": "6 O at 1.81 to 1.99 Å", "spin_on_each_atom": {"HSE06": 0.002, "DD-PBE0": 0.002, "r²SCAN": 0.002, "PBEsol": 0.003}, "spin_in_its_sphere_in_HSE06": {"p": 0.001, "d": 0.001}, "isotropic_a_MHz": {"HSE06": 1.13, "DD-PBE0": 0.94, "r²SCAN": 1.19, "PBEsol": 2.03}, "axial_b_MHz": {"HSE06": 0.49, "DD-PBE0": 0.48, "r²SCAN": 0.49, "PBEsol": 0.53}, "principal_values_in_HSE06_MHz": [2.12, 0.84, 0.44], "axis_of_b_in_HSE06": "0.52 0.75 -0.41", "quadrupole_coupling_eQVzz/h_MHz": {"HSE06": -4.34, "DD-PBE0": -4.38, "r²SCAN": -4.18, "PBEsol": -4.2}, "η_in_HSE06": 0.57}], "agreement_between_methods": {"about": "Each is against HSE06. The overlap is 1 − Σ|s − s′|/Σ(|s| + |s′|) over all atoms, and is 1 where their spins are the same. The counts and the mean are over the shells above that have a principal value of 5 MHz or more in HSE06, and the mean is of the changes' sizes, in the principal value whose axis lies nearest to that of HSE06's largest.", "DD-PBE0": {"overlap_of_the_atoms'_spins": 0.98, "shells_with_the_same_sign_of_a": "2 of 2", "same_strongest_shell": true, "mean_change_in_the_largest_principal_value_percent": 6}, "r²SCAN": {"overlap_of_the_atoms'_spins": 0.98, "shells_with_the_same_sign_of_a": "2 of 2", "same_strongest_shell": true, "mean_change_in_the_largest_principal_value_percent": 7}, "PBEsol": {"overlap_of_the_atoms'_spins": 0.93, "shells_with_the_same_sign_of_a": "2 of 2", "same_strongest_shell": true, "mean_change_in_the_largest_principal_value_percent": 21}}, "host_crystal": {"space_group": "R-3c", "primitive_cell_Å": ["-4.7596 0.0000 0.0000", "2.3798 -4.1219 0.0000", "-2.3798 1.3740 4.3321"], "supercell_matrix": [[-2, -3, -1], [0, 2, -1], [3, 0, -1]], "nearest_image_Å": 12.7}, "run_times": ["a rough start in PBEsol or PBEsol+U, an HSE06 relaxation, and the couplings in HSE06 and then in the three other methods, in VASP (190 atoms): 4,520 s on 16 vCPUs (Intel Xeon)."]}